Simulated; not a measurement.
{"formula": "La2MgMnSe5", "space_group": "Cmc2_1", "property": "band gap and magnetic moments under pressure", "method": {"name": "r²SCAN, from cells of slightly less and more volume with the shape and atoms relaxed, at 0 K", "program": "dft", "known_error": "In our tests of r²SCAN on nine mostly stiff crystals without moments, the gap's dE/d ln V was on average 1.0 eV from the measured one and its dE/dP 7 meV per GPa, though a soft crystal's error per GPa can be many times that, and those tests say nothing of a magnet's slopes."}, "notes": ["The remaining notes are on the crystal's structure and ground state.", "r²SCAN can choose the wrong magnetic order, or give one to a crystal that really has none."], "caution": "The crystal's structure or ground state is in some doubt; see the notes after the results.", "values": {"gap_slope_with_pressure_meV_per_GPa": -32.0, "gap_slope_with_log_volume_eV": 1.99, "least_direct_gap_slope_with_log_volume_eV": 1.71, "log_moment_slope_with_log_volume": 0.13, "hydrostatic_bulk_modulus_GPa": 62.4}, "structure": {"cell": {"a": 4.171, "b": 17.496, "c": 12.23}, "sites": [["La", "4a", 0, 0.114, 0], ["La", "4a", 0, 0.1315, 0.384], ["Mg", "4a", 0, 0.2053, 0.6735], ["Mn", "4a", 0, 0.4407, 0.2314], ["Se", "4a", 0, 0.0497, 0.6261], ["Se", "4a", 0, 0.2877, 0.0244], ["Se", "4a", 0, 0.3101, 0.3298], ["Se", "4a", 0, 0.3564, 0.6868], ["Se", "4a", 0, 0.4969, 0.9128]], "relaxed_in": "r²SCAN", "starting_structure": "a calculated one from the Alexandria database"}, "ground_state": {"method": "r²SCAN", "program": "dft", "energy_above_hull_meV_per_atom": 20, "band_gap_eV": 1.25, "magnetic_order": "antiferromagnetic"}, "notes_on_the_results": {"notes": ["With 2% less and more volume (steps of 0.02 in ln V), and the shape and atoms relaxed, in the same magnetic order, the pressure changes by +1.30 and −1.19 GPa, which is a bulk modulus of 62.4 GPa. Each 1% of volume changes a by 0.27%, b by 0.35% and c by 0.38%.", "The r²SCAN gap changes by −41 meV when squeezed and by +39 meV when stretched, so dE/d ln V is 1.99 eV and dE/dP is −32.0 meV per GPa.", "The least direct gap changes by −35 meV when squeezed and by +33 meV when stretched, so its dE/d ln V is 1.71 eV and its dE/dP is −27.5 meV per GPa.", "The integral of the spin density's size, which is 0.54 μB per atom, changes by −0.27% when squeezed and by +0.26% when stretched, so d ln m/d ln V is 0.13.", "The remaining notes are on the crystal's structure and ground state.", "Without a U, the gap in r²SCAN of a compound with moments on an open d shell can be several times too narrow."]}, "run_times": {"this_property": ["r²SCAN relaxation in a fixed cell, 7 runs (36 atoms, 48 k-points, spin-polarised): from 76 s (1 step) to 3.6 min (6 steps) on 16 vCPUs (AMD EPYC), summing to 17 min.", "r²SCAN single point with band energies, 3 runs (36 atoms, 48 k-points, bands at 24 k-points, spin-polarised): 2.3 to 2.8 min each on 16 vCPUs (AMD EPYC), summing to 7.9 min.", "Together these used 6.7 vCPU-hours."]}}